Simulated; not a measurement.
{"formula": "VO2", "space_group": "Pnma", "property": "magnetic ground state among collinear orders", "method": {"name": "r²SCAN+U (U = 1 eV on V)", "program": "dft", "known_error": "On oxides and halides with a U in our tests, it told rightly whether a magnet has a net moment or is an antiferromagnet in 158 of 184, missed measured ordered moments by 0.3 μB on average, and gave an order to 10 of 11 that really have none. Its competing phases and elements may have used one too. Put on one zero, their energies agreed within 0.13 meV per atom in nine of ten, but about one magnetic run in fifty ended in another state."}, "notes": ["The moments are spins alone, and a site's is that within a sphere whose radius is about 0.4 of its atom's shortest bond.", "A label such as O1 counts that element's sites, in the structure's order.", "A real form can lie above another if it is made at high pressure or temperature. DFT can also misrank two forms, as r²SCAN puts rutile above anatase, and hcp Co above bcc.", "A U can give moments to a compound with one d electron that really has none, as it does the metal SrVO₃, and VO₂, whose ions really pair."], "caution": "Some of these results are doubtful; see the notes after them.", "structure": {"cell": {"a": 9.178, "b": 3.014, "c": 4.659}, "sites": [["V", "4c", 0.1357, 0.25, 0.0287], ["O", "4c", 0.2747, 0.25, 0.714], ["O", "4c", 0.4623, 0.25, 0.3032]], "relaxed_in": "r²SCAN+U (U = 1 eV on V)", "starting_structure": "a calculated one from the Alexandria database"}, "values": {"magnetic_order": "ferromagnetic", "kind_of_order_is_decided_in_this_method": true, "net_moment_μB_per_formula_unit": 1.0, "magnetisation_T": 0.36, "site_moments_μB": {"V": 0.8, "O1": -0.03, "O2": -0.05}, "list_of_orders": [{"order": "parallel spins", "energy_meV_per_magnetic_atom": 0}, {"order": "spins opposed in none of the V–V pairs at 2.92 Å, half at 3.48 Å and all at 6.86 Å", "energy_meV_per_magnetic_atom": 7.6}, {"order": "spins opposed in none of the V–V pairs at 2.92 Å, half at 3.48 Å and none at 6.86 Å", "energy_meV_per_magnetic_atom": 7.7}, {"order": "spins opposed in all of the V–V pairs at 2.92 Å, none at 3.48 Å and all at 6.86 Å", "energy_meV_per_magnetic_atom": 8.4}]}, "ground_state": {"method": "r²SCAN+U", "program": "dft", "energy_above_hull_meV_per_atom": 55}, "notes_on_the_results": {"notes": ["By their coarse meshes of k-points, the list's energies can be several meV off.", "The crystal lies 55 meV per atom above another structure of this formula, one from our own calculations in space group P2_1/c.", "Another structure of this formula, a measured one (COD 3000344) in space group P2_1/c, lies 46 meV per atom below the crystal.", "This is the lowest state found from 14 collinear starts. The list's distances and energies, per V, are from rougher runs with fewer k-points, on the structure relaxed from parallel spins. With the full k-points, and relaxed only where that promised a gain, the best other state lies 7.6 meV per V higher. The list leaves out further states, from +14.6 up.", "The electrons with a U may settle in several states, and this is the lowest that a search found in this cell."]}}